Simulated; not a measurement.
{"material": "amorphous SiO₂/largely crystalline HfO₂ with an oxide layer of 50% La and 50% Nb, at 10.9×10¹⁴ cations/cm²", "family": "thinner and thicker dipole layers between amorphous silica and largely crystalline hafnia", "design": {"dopant": "La", "codopant": "Nb", "share": 50, "cations": 12}, "added_cations_1e14_per_cm2": {"La": 5.44, "Nb": 5.44}, "method": "Learned potentials made this structure. NEP89 quenched the two films, and PET-MAD relaxed them, and then, with every mass set to 25 u, melted the middle of the stack at 5000 K, held it at 3200 K for 4.5 ps, cooled it to 1400 K in 9 ps and then to 100 K, and relaxed it. r²SCAN at 500 eV (PAW, Γ point, dipole correction) then relaxed it for up to 12 steps, towards 0.12 eV/Å. Atoms tagged 0 stayed where the potentials put them, and those tagged 2 moved as one body. The undoped stacks' and crystalline oxides' values were calculated beforehand in the DFT code, with the same PAW files. A threshold shift is the vacuum step of a blank, which is the same stack with a layer of HfO₂, less this stack's. The blank's layer has as many cations as this one. What HSE06 adds to the blank is taken from a blank with eight. No cell was tested for whether bonds still join the silica to the hafnia.", "check_against_measurements": "At this dose the method failed its check. With La, Al and Y, mean shifts from the blank were 0.37 V off, where predicting no shift gives 0.29, though the three came out in the measured order. From the stack with no layer, which wasn't the check's zero, they were 0.20 V off. The measured values were interpolated or scaled from other doses, and the other elements and quantities are unchecked at this one. Measured with La alone, in other stacks: −55 mV for each 10¹⁴/cm² (Suarez-Segovia et al., IEEE Electron Device Letters), and −0.35 V from a cap of unknown dose (Sato et al., VLSI Symposium 2008). No measured shift was compared for Nb.", "limits": "There is no silicon channel, gate metal or fixed charge, and the layer was put at the interface by hand. The potentials have no explicit long-range electrostatics. PET-MAD's energies favour large dipoles more than r²SCAN's do, so it probably exaggerates differences between layers. The slab's free faces can set its gap. The melt's height is fixed by an assumed volume for each oxide, which the added thickness mostly repeats.", "note": "This is one small glass. Its step scatters from glass to glass by 0.6 to 1.2 V, depending on the layer, so only the mean of many is a prediction. A state's shares are as the DFT code divides it among the atoms, and another division would give other shares.", "zero_of_the_shifts": "The blank only adds HfO₂ to HfO₂, which should shift nothing, yet its vacuum step lies 0.41 ± 0.05 V from that of the stack with no layer, for an unknown cause. So the zero of these shifts is unsure by about that much, and those from the blank were mostly more negative than the measured ones.", "threshold_shift_of_all_cells_V": {"mean": -0.447, "standard_error": 0.075, "cells": 128, "mean_from_the_stack_with_no_layer": -0.037}, "r2SCAN": {"vacuum_step_hafnia_less_silica_eV": -1.59, "slab_gap_eV": 3.734, "highest_filled_state_shares": {"O": 0.95, "Si": 0.03, "Hf": 0.0, "La": 0.02, "Nb": 0.01}, "lowest_empty_state_shares": {"O": 0.38, "Si": 0.0, "Hf": 0.13, "La": 0.02, "Nb": 0.47}, "threshold_shift_V": -0.288, "largest_force_left_eV_per_angstrom": 0.076, "dopants": {"La": {"effective_coordination_number": 5.46, "oxygen_bond_angstrom": 2.439, "share_of_its_oxygens_on_Si": 0.12, "share_of_its_oxygens_on_Hf": 0.35}, "Nb": {"effective_coordination_number": 4.53, "oxygen_bond_angstrom": 1.913, "share_of_its_oxygens_on_Si": 0.08, "share_of_its_oxygens_on_Hf": 0.4}}, "Si_O_Si_bridges": 46, "oxygens_on_one_Si": 4, "O_O_bonds": 0}, "structure_from_the_learned_potentials": {"cell_angstrom": [10.5, 10.5, 31.0], "elements": "O O O O O O Si O O O O Si O Si O O O O O O Si Si O O O Si O O Si Si O O Si O O O Si Si O O O Si O Si O Si O O O O O Si Si Si O O Si Si O Si O Si O Si O O O Si O O O Si O O O Hf O O O Hf Hf Hf O O O Hf Hf O O O O O O O O O O O Hf O O Hf O Hf O Hf O O Hf Hf O O Hf O O Hf Hf Hf O O O O O Hf Hf Hf O O O O O O Hf O O O Hf Hf O O Hf Hf O O O O La O La O O O Nb O O O La Nb La O O O Nb Nb O O O La O O O Nb O O O Nb O O La O", "tags": "100011010110110101000100011010111101001101001011100110001101101100100010121122221211212212122221111112212112212121122112222121111212211211122212111111111111111111111111111111111111", "positions_angstrom": [[8.426, 1.405, 11.823], [0.661, 9.747, 8.038], [6.392, 0.08, 5.773], [7.056, 6.276, 7.663], [9.285, 9.448, 11.444], [6.512, 4.6, 9.542], [3.548, 4.322, 8.285], [0.073, 0.634, 12.912], [1.014, 5.761, 5.415], [1.09, 0.456, 10.495], [2.508, 1.528, 12.733], [2.032, 4.522, 5.714], [3.617, 6.935, 11.595], [6.439, 9.12, 9.733], [0.21, 8.219, 5.92], [8.426, 1.994, 9.291], [8.786, 9.761, 6.763], [3.62, 5.335, 9.526], [6.623, 9.384, 8.187], [3.448, 2.837, 8.932], [7.683, 5.137, 8.594], [3.764, 8.478, 11.078], [4.848, 4.446, 7.315], [6.923, 8.059, 5.838], [3.56, 4.6, 5.062], [10.301, 6.153, 9.368], [5.029, 4.711, 11.714], [0.083, 6.417, 7.826], [1.71, 9.965, 9.362], [8.781, 2.547, 7.787], [7.535, 8.028, 10.211], [2.43, 4.636, 11.863], [1.149, 1.329, 11.865], [2.359, 8.729, 10.209], [0.452, 0.403, 5.66], [8.278, 10.098, 13.83], [10.4, 6.648, 6.216], [6.131, 1.59, 6.34], [0.778, 5.012, 9.938], [8.568, 5.242, 14.311], [1.228, 3.154, 5.265], [0.907, 4.352, 11.418], [7.602, 1.926, 6.9], [0.953, 1.858, 6.226], [10.26, 7.511, 10.239], [5.069, 4.354, 5.709], [8.791, 5.647, 9.637], [4.974, 8.541, 9.98], [6.309, 2.524, 10.928], [2.431, 1.623, 6.835], [10.278, 2.245, 7.28], [9.044, 0.093, 12.526], [7.476, 1.485, 10.53], [3.51, 1.493, 8.028], [5.62, 2.829, 5.388], [5.017, 1.381, 7.494], [8.913, 7.953, 11.05], [6.388, 4.122, 11.085], [8.871, 6.285, 5.73], [3.669, 5.407, 11.151], [0.625, 2.782, 11.388], [7.275, 6.494, 6.071], [7.671, 4.54, 11.973], [8.779, 5.453, 12.734], [2.263, 4.556, 7.326], [8.531, 4.134, 7.655], [6.733, 0.06, 10.415], [10.399, 9.663, 6.592], [6.222, 5.468, 5.316], [3.064, 0.186, 8.837], [0.688, 8.804, 14.889], [7.186, 9.444, 6.652], [4.183, 2.176, 16.643], [3.958, 10.304, 25.926], [1.954, 2.167, 20.197], [9.157, 8.649, 21.893], [9.195, 2.658, 23.924], [7.455, 7.864, 25.88], [7.461, 10.307, 25.928], [5.706, 3.905, 25.508], [6.092, 3.21, 21.755], [7.457, 1.247, 24.403], [9.62, 9.079, 17.872], [9.022, 4.182, 17.026], [3.956, 2.611, 25.875], [9.332, 2.206, 21.762], [3.961, 6.492, 24.402], [9.208, 0.128, 24.114], [3.899, 6.701, 22.189], [3.955, 5.055, 25.934], [0.365, 6.516, 22.333], [2.201, 2.651, 23.923], [0.461, 5.051, 25.938], [9.203, 7.905, 23.923], [5.71, 0.128, 24.111], [3.382, 9.189, 21.643], [6.709, 2.791, 17.869], [1.896, 7.434, 19.831], [7.587, 4.471, 18.583], [9.06, 0.095, 21.036], [7.862, 6.728, 22.223], [5.71, 9.156, 25.5], [5.704, 2.655, 23.92], [4.275, 5.409, 19.997], [7.456, 5.056, 25.938], [2.408, 3.215, 21.881], [6.162, 4.531, 20.126], [0.451, 2.609, 25.879], [9.205, 3.906, 25.513], [5.235, 8.281, 21.594], [5.709, 5.376, 24.118], [8.042, 3.894, 21.823], [7.458, 6.495, 24.408], [5.265, 7.173, 19.974], [1.93, 1.251, 15.501], [2.212, 9.153, 25.501], [0.462, 6.489, 24.406], [1.974, 0.183, 21.414], [0.435, 6.434, 17.56], [2.217, 7.9, 23.916], [7.45, 2.613, 25.881], [3.965, 7.862, 25.874], [9.209, 5.379, 24.126], [2.045, 7.564, 21.776], [3.958, 1.242, 24.401], [0.661, 3.804, 19.459], [0.211, 3.843, 21.698], [7.104, 9.215, 21.841], [4.099, 5.197, 18.111], [0.466, 7.86, 25.872], [6.898, 6.01, 17.712], [2.209, 5.373, 24.116], [9.209, 9.158, 25.506], [5.439, 9.698, 20.04], [5.679, 7.745, 15.927], [0.459, 10.3, 25.931], [9.274, 5.503, 21.524], [9.731, 0.319, 18.979], [4.239, 4.027, 21.754], [2.206, 0.125, 24.112], [0.457, 1.241, 24.405], [2.207, 3.905, 25.508], [0.707, 9.158, 22.068], [5.71, 7.904, 23.916], [9.612, 2.331, 19.754], [10.323, 5.04, 12.403], [5.64, 9.497, 14.21], [1.894, 8.896, 17.494], [6.499, 8.405, 17.879], [9.608, 7.688, 20.23], [2.683, 6.531, 15.535], [3.48, 1.426, 22.22], [6.042, 1.856, 16.36], [5.821, 1.842, 20.378], [0.11, 1.171, 17.471], [1.509, 3.518, 17.739], [1.125, 4.686, 15.847], [8.452, 3.577, 15.389], [2.41, 1.188, 17.822], [4.203, 9.326, 12.353], [3.11, 3.765, 14.716], [2.227, 4.782, 20.397], [2.243, 8.366, 15.69], [3.305, 1.962, 14.472], [5.12, 1.373, 14.389], [8.616, 7.011, 12.333], [9.386, 4.995, 19.585], [10.071, 0.422, 15.372], [3.527, 9.538, 15.174], [0.599, 1.373, 22.355], [6.435, 3.709, 15.37], [0.502, 7.892, 18.577], [7.653, 0.08, 18.889], [7.994, 1.722, 15.631], [1.09, 10.252, 19.631], [6.866, 0.284, 20.559], [10.149, 3.031, 14.793], [6.108, 10.498, 16.57], [4.956, 5.496, 16.06], [7.387, 1.491, 22.276]]}, "structure_after_r2SCAN": {"cell_angstrom": [10.5, 10.5, 31.0], "elements": "O O O O O O Si O O O O Si O Si O O O O O O Si Si O O O Si O O Si Si O O Si O O O Si Si O O O Si O Si O Si O O O O O Si Si Si O O Si Si O Si O Si O Si O O O Si O O O Si O O O Hf O O O Hf Hf Hf O O O Hf Hf O O O O O O O O O O O Hf O O Hf O Hf O Hf O O Hf Hf O O Hf O O Hf Hf Hf O O O O O Hf Hf Hf O O O O O O Hf O O O Hf Hf O O Hf Hf O O O O La O La O O O Nb O O O La Nb La O O O Nb Nb O O O La O O O Nb O O O Nb O O La O", "tags": "100011010110110101000100011010111101001101001011100110001101101100100010121122221211212212122221111112212112212121122112222121111212211211122212111111111111111111111111111111111111", "positions_angstrom": [[8.384, 1.436, 11.79], [0.661, 9.747, 8.038], [6.392, 0.08, 5.773], [7.056, 6.276, 7.663], [9.23, 9.466, 11.436], [6.507, 4.604, 9.534], [3.548, 4.322, 8.285], [-0.024, 0.653, 12.92], [1.014, 5.761, 5.415], [1.097, 0.446, 10.524], [2.392, 1.542, 12.832], [2.032, 4.522, 5.714], [3.592, 6.94, 11.592], [6.409, 9.122, 9.729], [0.21, 8.219, 5.92], [8.404, 1.998, 9.283], [8.786, 9.761, 6.763], [3.6, 5.344, 9.52], [6.623, 9.384, 8.187], [3.448, 2.837, 8.932], [7.683, 5.137, 8.594], [3.725, 8.475, 11.05], [4.848, 4.446, 7.315], [6.923, 8.059, 5.838], [3.56, 4.6, 5.062], [10.286, 6.172, 9.37], [5.012, 4.734, 11.697], [0.083, 6.417, 7.826], [1.702, 9.971, 9.362], [8.781, 2.547, 7.787], [7.489, 8.026, 10.23], [2.408, 4.641, 11.866], [1.084, 1.327, 11.894], [2.333, 8.707, 10.172], [0.452, 0.403, 5.66], [8.113, 10.168, 13.774], [10.4, 6.648, 6.216], [6.131, 1.59, 6.34], [0.75, 5.038, 9.97], [8.471, 5.329, 14.324], [1.228, 3.154, 5.265], [0.878, 4.355, 11.44], [7.602, 1.926, 6.9], [0.953, 1.858, 6.226], [10.228, 7.551, 10.206], [5.069, 4.354, 5.709], [8.78, 5.659, 9.639], [4.945, 8.538, 9.965], [6.262, 2.534, 10.914], [2.431, 1.623, 6.835], [10.278, 2.245, 7.28], [8.959, 0.115, 12.503], [7.431, 1.499, 10.505], [3.51, 1.493, 8.028], [5.62, 2.829, 5.388], [5.017, 1.381, 7.494], [8.887, 7.967, 11.036], [6.368, 4.131, 11.075], [8.871, 6.285, 5.73], [3.642, 5.412, 11.145], [0.593, 2.784, 11.381], [7.275, 6.494, 6.071], [7.645, 4.542, 11.98], [8.747, 5.462, 12.742], [2.263, 4.556, 7.326], [8.531, 4.134, 7.655], [6.692, 0.07, 10.398], [10.399, 9.663, 6.592], [6.222, 5.468, 5.316], [3.064, 0.186, 8.837], [0.385, 8.912, 14.926], [7.186, 9.444, 6.652], [3.888, 2.13, 16.676], [3.551, 10.456, 26.0], [1.554, 2.274, 20.275], [8.767, 8.761, 21.963], [8.787, 2.809, 23.999], [7.047, 8.016, 25.955], [7.053, 10.458, 26.003], [5.298, 4.057, 25.583], [5.688, 3.325, 21.792], [7.05, 1.398, 24.478], [9.262, 9.105, 17.999], [8.674, 4.281, 17.078], [3.548, 2.763, 25.95], [8.93, 2.34, 21.815], [3.553, 6.643, 24.477], [8.8, 0.279, 24.189], [3.488, 6.842, 22.277], [3.548, 5.206, 26.008], [-0.029, 6.65, 22.418], [1.793, 2.803, 23.997], [0.053, 5.203, 26.012], [8.795, 8.057, 23.997], [5.302, 0.28, 24.185], [2.978, 9.322, 21.696], [6.39, 2.847, 17.897], [1.566, 7.535, 19.909], [7.213, 4.539, 18.634], [8.662, 0.208, 21.108], [7.463, 6.849, 22.303], [5.303, 9.308, 25.575], [5.296, 2.806, 23.994], [3.883, 5.521, 20.038], [7.048, 5.208, 26.012], [2.001, 3.352, 21.936], [5.757, 4.611, 20.144], [0.043, 2.761, 25.953], [8.797, 4.058, 25.587], [4.838, 8.397, 21.65], [5.302, 5.527, 24.193], [7.641, 4.02, 21.854], [7.05, 6.646, 24.482], [4.901, 7.263, 20.058], [1.615, 1.299, 15.586], [1.804, 9.305, 25.575], [0.054, 6.64, 24.48], [1.575, 0.317, 21.493], [0.14, 6.486, 17.66], [1.809, 8.052, 23.99], [7.043, 2.764, 25.955], [3.557, 8.014, 25.948], [8.801, 5.53, 24.2], [1.646, 7.702, 21.854], [3.55, 1.394, 24.475], [0.253, 3.924, 19.499], [-0.196, 3.978, 21.742], [6.706, 9.334, 21.921], [3.699, 5.316, 18.155], [0.058, 8.011, 25.947], [6.524, 6.075, 17.759], [1.802, 5.525, 24.19], [8.801, 9.309, 25.58], [5.058, 9.803, 20.112], [5.38, 7.844, 15.954], [0.051, 10.452, 26.006], [8.883, 5.649, 21.569], [9.363, 0.385, 19.051], [3.842, 4.147, 21.804], [1.798, 0.277, 24.186], [0.049, 1.393, 24.48], [1.799, 4.056, 25.583], [0.312, 9.297, 22.141], [5.303, 8.055, 23.99], [9.238, 2.423, 19.814], [10.296, 5.016, 12.46], [5.429, 9.589, 14.229], [1.587, 8.964, 17.51], [6.252, 8.456, 17.921], [9.234, 7.751, 20.345], [2.36, 6.659, 15.506], [3.077, 1.565, 22.304], [5.779, 1.882, 16.384], [5.448, 1.945, 20.429], [-0.286, 1.225, 17.536], [1.115, 3.579, 17.791], [0.8, 4.772, 15.869], [8.126, 3.708, 15.425], [2.022, 1.312, 17.914], [4.136, 9.354, 12.312], [2.814, 3.792, 14.816], [1.826, 4.881, 20.437], [1.959, 8.503, 15.67], [3.059, 1.988, 14.616], [4.919, 1.472, 14.463], [8.628, 7.014, 12.314], [8.978, 5.096, 19.638], [9.777, 0.599, 15.368], [3.242, 9.671, 15.097], [0.196, 1.518, 22.43], [6.152, 3.865, 15.427], [0.227, 7.989, 18.613], [7.29, 0.159, 18.955], [7.669, 1.83, 15.604], [0.733, 10.338, 19.688], [6.492, 0.385, 20.625], [9.851, 3.088, 14.892], [5.906, 10.539, 16.602], [4.623, 5.608, 16.104], [6.989, 1.613, 22.346]]}, "run_times": ["melt and quench of 2 cells with the learned potential PET-MAD, 64 runs (180 atoms): 2,250 to 5,180 s each on 4 vCPUs (AMD EPYC, Intel Xeon).", "r²SCAN relaxation, 128 runs (180 atoms): 137 to 967 s each on 16 vCPUs (AMD EPYC, Intel Xeon).", "HSE06 single point, 4 runs (180 atoms): 591 to 1,078 s each on 16 vCPUs (AMD EPYC, Intel Xeon)."]}